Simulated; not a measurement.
{"formula": "CuSeO3", "space_group": "P2_1/c", "property": "relaxed structure and formation energy", "method": {"name": "r²SCAN+rVV10", "program": "dft", "known_error": "On layered crystals in our tests, it missed measured formation enthalpies by 0.08 eV per atom and volumes by 1.9% on average. Its competing phases and elements may have used any of our builds. Put on one zero, their energies agreed within 0.13 meV per atom in nine of ten, but about one magnetic run in fifty ended in another state."}, "notes": ["A learned potential took the relaxation's first steps, and DFT finished it. No distortion of lower symmetry was looked for, except any that an order of spins or orbitals brings, so the crystal may be unstable against one.", "The hull is built from a list of measured and predicted phases of these elements, in the same method. Most of those were relaxed by a learned potential and then loosely by DFT, which in a few left the potential's cell as it was.", "In our tests the cohesive energies of 22 transition metals missed by 0.4 eV per atom on average, and a compound carries its elements' errors in proportion.", "A label such as O1 counts that element's sites, in the structure's order.", "A crystal with this formula and space group has been made, but this one began from another, predicted structure, and needn't have the same arrangement of atoms.", "The formation energy is relative to fcc Cu, trigonal Se and O₂ molecules.", "r²SCAN binds monovalent Cu in oxides too weakly against divalent Cu and the metal, by about 0.1 eV for each Cu atom in our test against measurement. So it makes Cu₂O unstable against CuO and Cu, though the real one is stable.", "Without a U, the gap in r²SCAN+rVV10 of a compound with moments on an open d shell can be several times too narrow.", "r²SCAN+rVV10 can choose the wrong magnetic order, or give one to a crystal that really has none."], "structure": {"cell": {"a": 5.333, "b": 8.785, "c": 7.47, "beta": 130.18}, "sites": [["Cu", "4e", 0.1134, 0.0174, 0.3609], ["Se", "4e", 0.3175, 0.7031, 0.611], ["O", "4e", 0.0547, 0.1388, 0.1251], ["O", "4e", 0.1971, 0.6096, 0.1124], ["O", "4e", 0.3648, 0.6321, 0.8443]], "relaxed_in": "r²SCAN+rVV10", "before_relaxation": {"source": "a calculated one from the Alexandria database", "space_group": "P2_1/c", "cell": {"a": 5.517, "b": 9.169, "c": 7.579, "beta": 129.3}, "sites": [["Cu", "4e", 0.1047, 0.0121, 0.3502], ["Se", "4e", 0.2904, 0.7069, 0.5993], ["O", "4e", 0.0633, 0.1363, 0.1303], ["O", "4e", 0.1526, 0.6096, 0.0863], ["O", "4e", 0.3426, 0.6377, 0.8351]]}}, "values": {"formation_energy_eV_per_atom": -0.814, "energy_above_hull_meV_per_atom": 18, "cohesive_energy_eV_per_atom": 3.89, "band_gap_eV": 1.59, "gap_is_direct": false, "least_direct_gap_eV": 1.62, "density_g_per_cm3": 4.73, "volume_Å3_per_atom": 13.37, "magnetic_order": "antiferromagnetic", "kind_of_order_is_decided_in_this_method": true, "net_moment_μB_per_formula_unit": 0.0, "dimensions_of_bonding": 3, "is_polar": false, "nearest_neighbours_Å": {"Se–O": 1.69, "Cu–O": 1.9}, "neighbours": {"Cu": "5 O (4 at 1.90 to 1.97 and 1 at 2.39 Å) [distorted CuO₅ square pyramid]", "Se": "3 O (1 at 1.69, 1 at 1.71 and 1 at 1.77 Å) [SeO₃ trigonal pyramid]", "O1": "1 Se at 1.69 Å and 1 Cu at 1.90 Å (Se–O–Cu 122°)", "O2": "1 Se at 1.77 Å and 2 Cu at 1.97 Å", "O3": "1 Se at 1.71 Å and 2 Cu at 1.94 and 2.39 Å"}, "shortest_distances_of_other_pairs_Å": {"Cu–Cu": 3.02}, "lowest_mixture_of_other_formulas": [{"formula": "CuSe2O5", "space_group": "C2/c", "share_of_atoms": 0.533, "formation_energy_eV_per_atom": -0.814, "structure_is_from": "the Materials Project"}, {"formula": "Cu2O(SeO3)", "space_group": "P2_1/c", "share_of_atoms": 0.467, "formation_energy_eV_per_atom": -0.824, "structure_is_from": "the Materials Project"}], "energy_above_that_mixture_meV_per_atom": 5}, "measured": ["Measured on CuSeO3 (phase not stated): band gap 3.9 eV.", "Measured on CuSeO3 (orthorhombic, Pbca): formation enthalpy -431.5 kJ/mol, or -0.8944 eV/atom (298 K).", "Measured on CuSeO3 (phase not stated): formation enthalpy -386.9 kJ/mol (single crystal, 298.15 K, solution calorimetry).", "Measured on CuSeO3 (Pnma): saturation moment per atom 0.16 μB (powder, SQUID magnetometry in 1 T).", "Measured on CuSeO3 (P-1): volume 13.20 Å³/atom (diffraction)."], "notes_on_the_results": {"notes": ["Through its 5 O, Cu shares edges with 2 Cu, and corners with 5 Se. Through its 3 O, Se shares corners with 5 Cu.", "The crystal's strongest bonds, judged by their lengths, formed layers before its relaxation, and now form a three-dimensional network. A bond that joins them, Cu–O, has shortened from 2.66 to 2.39 Å.", "The crystal lies 18 meV per atom above another structure of this formula, one from the Materials Project in space group Pbca. That structure has a formation energy of −0.832 eV per atom and 12.5 Å³ per atom, and is listed with 40 atoms in its primitive cell. On its own mesh of k-points, that structure's gap is 1.3 eV in r²SCAN+rVV10 (a full calculation may find another magnetic order, and a gap that differs by about 1 eV). The Materials Project or the COD lists a sample in that space group.", "The band gap is indirect, from the zone-boundary point k = (0.5, 0, 0) to a point near k = (0.1, 0, 0.24). The least direct gap lies at a point near k = (0.4, 0, −0.8). Here k is in the reciprocal axes of the conventional cell."]}, "run_times": {"relaxation_and_ground_state": ["The learned potential PET-MAD, first guess at the structure, which DFT may not use (20 atoms): 26 s on 4 vCPUs (AMD EPYC).", "r²SCAN+rVV10 single point, 19 runs (spin-polarised): from 6 s (20 atoms, 48 k-points, light settings) to 27 s (20 atoms, 150 k-points) on 16 vCPUs (AMD EPYC), summing to 3.8 min.", "r²SCAN+rVV10 single point (20 atoms, 48 k-points, light settings): 13 s on 4 vCPUs (Intel Xeon).", "r²SCAN+rVV10 relaxation, 2 runs (20 atoms, spin-polarised): 20 s (36 k-points, 8 steps) and 25 s (72 k-points, 10 steps) on 16 vCPUs (AMD EPYC).", "r²SCAN+rVV10 single point with band energies, 3 runs (20 atoms, 150 k-points, spin-polarised): from 27 s (bands at 10 k-points) to 37 s (bands at 95 k-points) on 16 vCPUs (AMD EPYC), summing to 95 s.", "Together these used 1.7 vCPU-hours."]}}